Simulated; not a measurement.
{"formula": "Al2BiP", "space_group": "I-42d", "property": "relaxed structure and formation energy", "method": {"name": "r²SCAN+rVV10", "program": "dft", "known_error": "On compounds with a large volume per atom in our tests, it missed measured formation enthalpies by 0.06 eV per atom and volumes by 1.7% on average. Its competing phases and elements may have used one too. Put on one zero, their energies agreed within 0.13 meV per atom in nine of ten, but about one magnetic run in fifty ended in another state."}, "notes": ["A learned potential took the relaxation's first steps, and DFT finished it. No distortion of lower symmetry was looked for, except any that an order of spins or orbitals brings, so the crystal may be unstable against one.", "The values with spin–orbit coupling rest on a further run, with no atom moved. All the others leave it out. In our tests on four compounds of Pb, formation energies lay 0.12 eV per atom below measured enthalpies on average without the coupling, and 0.03 below with it.", "The hull is built from a list of measured and predicted phases of these elements, in the same method. Most of those were relaxed by a learned potential and then loosely by DFT, which in a few left the potential's cell as it was.", "Without spin–orbit coupling, which lowers free atoms of Tl, Pb, Bi and Po, the cohesive energy is too high.", "Our list of phases has no other structure of this formula, so none was compared.", "Without spin–orbit coupling, the gap in r²SCAN+rVV10 of a compound of Pb, Bi or Po can be far wider than the real one, as it is in PbTe and Bi₂Te₃.", "With spin–orbit coupling a gap in r²SCAN+rVV10 is usually too narrow, so it needn't be nearer the real one than the gap without."], "structure": {"cell": {"a": 5.901, "c": 11.65}, "sites": [["Al", "8d", 0.297, 0.25, 0.125], ["Bi", "4a", 0, 0, 0], ["P", "4b", 0, 0, 0.5]], "relaxed_in": "r²SCAN+rVV10", "before_relaxation": {"source": "a calculated one from the Alexandria database", "space_group": "I-42d", "cell": {"a": 5.974, "c": 11.764}, "sites": [["Al", "8d", 0.2995, 0.25, 0.125], ["Bi", "4a", 0, 0, 0], ["P", "4b", 0, 0, 0.5]]}}, "values": {"formation_energy_eV_per_atom": -0.298, "energy_above_hull_meV_per_atom": 66, "cohesive_energy_eV_per_atom": 3.69, "band_gap_eV": 1.15, "gap_is_direct": true, "least_direct_gap_eV": 1.15, "density_g_per_cm3": 4.81, "volume_Å3_per_atom": 25.36, "magnetic_order": "none", "formation_energy_with_spin_orbit_eV_per_atom": -0.278, "band_gap_with_spin_orbit_eV": 0.89, "least_direct_gap_with_spin_orbit_eV": 0.89, "dimensions_of_bonding": 3, "is_polar": false, "nearest_neighbours_Å": {"Al–P": 2.39, "Al–Bi": 2.71}, "neighbours": {"Al": "2 P at 2.39 Å (120° apart) and 2 Bi at 2.71 Å", "Bi": "4 Al at 2.71 Å [tetrahedron, angles 107 to 115°]", "P": "4 Al at 2.39 Å [PAl₄ tetrahedron, angles 105 to 112°]"}, "shortest_distances_of_other_pairs_Å": {"Al–Al": 3.8}, "lowest_mixture_of_other_formulas": [{"formula": "AlP", "space_group": "F-43m", "share_of_atoms": 0.5, "formation_energy_eV_per_atom": -0.729, "structure_is_from": "the Materials Project"}, {"formula": "Al", "share_of_atoms": 0.25}, {"formula": "Bi", "share_of_atoms": 0.25}], "energy_above_that_mixture_meV_per_atom": 66}, "notes_on_the_results": {"notes": ["The formation energy is relative to fcc Al, rhombohedral Bi and black P (measured enthalpies start from red P or else from white P, which lies higher).", "No moments survive from a start with parallel spins.", "The band gap is direct, at Γ."]}, "run_times": {"relaxation_and_ground_state": ["The learned potential PET-MAD, first guess at the structure, which DFT may not use (8 atoms): 22 s on 4 vCPUs (AMD EPYC).", "r²SCAN+rVV10 single point, 3 runs (8 atoms): from 4 s (32 k-points) to 8 s (200 k-points) on 4 vCPUs (AMD EPYC), summing to 18 s.", "r²SCAN+rVV10 relaxation (8 atoms, 75 k-points, 4 steps): 5 s on 4 vCPUs (AMD EPYC).", "r²SCAN+rVV10 single point with band energies, 3 runs (8 atoms, 75 k-points): from 7 s (bands at 21 k-points) to 12 s (bands at 49 k-points) on 4 vCPUs (AMD EPYC), summing to 27 s.", "r²SCAN+rVV10+SOC single point with band energies (8 atoms, 32 k-points, bands at 9 k-points): 12 s on 4 vCPUs (AMD EPYC).", "r²SCAN+rVV10+SOC single point with band energies (8 atoms, 32 k-points, with a search for the band edges over many further k-points): 8 s on 16 vCPUs (AMD EPYC).", "Together these used 7.7 vCPU-minutes."]}}